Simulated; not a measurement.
{"formula": "Hf2MoCo", "space_group": "P4/mmm", "property": "Bader charges", "method": {"name": "r²SCAN, with Bader's analysis of the density", "program": "our DFT code", "known_error": "In our tests on over 100 crystals, our DFT code's and VASP's mean charges of an element differed by 0.01 e in the median, and by about 0.3 e at most, in perchlorates, where our DFT code's match a calculation with all the electrons."}, "notes": ["A Bader charge is not an oxidation state: in a salt it's usually smaller, and in an alloy it also counts how the atoms share the space.", "Our own script averages the atoms' charges, and gives any maximum of the density on a bond between two like atoms of a non-metal or metalloid to those atoms.", "Electrons between the atoms, as in an electride, count as an atom's unless the density has a maximum there.", "The values leave out spin–orbit coupling.", "The remaining notes are on the crystal's structure and ground state.", "r²SCAN puts the magnetic metals Cr, Fe and Co too low in energy beside many of their compounds, so one that has been made can seem unstable, most of all where that element is among its competing phases.", "r²SCAN can give a metal moments that are too large, or that the real one lacks, and can choose the wrong order."], "structure": {"cell": {"a": 4.567, "c": 3.245}, "sites": [["Hf", "2e", 0, 0.5, 0.5], ["Mo", "1a", 0, 0, 0], ["Co", "1c", 0.5, 0.5, 0]], "relaxed_in": "r²SCAN", "starting_structure": "a calculated one from the Alexandria database"}, "values": {"mean_charges_e": {"Hf": 1.18, "Mo": -1.13, "Co": -1.23}, "mean_basin_volumes_Å3": {"Hf": 14.5, "Mo": 20.7, "Co": 18.0}}, "ground_state": {"method": "r²SCAN", "program": "our DFT code", "energy_above_hull_meV_per_atom": 123, "magnetic_order": "antiferromagnetic"}, "run_times": {"this_property": ["Our DFT code, r²SCAN single point with Bader charges (8 atoms, 1,584 k-points, spin-polarised): 65 s on 16 vCPUs (Intel Xeon)."]}}